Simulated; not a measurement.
{"formula": "Sc5Ga2Sn2", "space_group": "Cmce", "property": "Mössbauer parameters", "of": {"nucleus": "119Sn"}, "method": {"name": "r²SCAN", "program": "dft", "known_error": "In our tests its isomer shifts missed 27 measured ones by 0.12 mm/s on average, and its splittings were typically a quarter off, and too large for tin(II)."}, "notes": ["The parameters are for atoms at rest. Velocities are for the γ ray of 23.87 keV. The splitting has the sign of eQVzz, for the excited level's tabulated quadrupole moment Q of −132 mb (Stone, IAEA, INDC(NDS)-0833, 2021).", "The isomer shift is against CaSnO₃ or SnO₂, from the density at the nucleus by a straight line that is fitted to the measured shifts of 27 sites. How well it ranks similar crystals hasn't been tested.", "Spin–orbit coupling is left out, which can move the gradients at and beside Sn. In our tests it moved some heavy elements' by next to nothing, and Bi's in Bi₂Se₃ by over half."], "values": {"sites": {"Sn": {"isomer_shift_mm_per_s": 1.96, "quadrupole_splitting_mm_per_s": -1.23, "Vzz_1e21_V_per_m2": 14.8, "asymmetry": 0.07, "Vzz_axis": "at 87° to its shortest bond (to Sc)"}}}, "structure": {"cell": {"a": 14.505, "b": 7.481, "c": 7.355}, "sites": [["Sc", "4a", 0, 0, 0], ["Sc", "16g", 0.1301, 0.175, 0.3256], ["Ga", "8f", 0, 0.123, 0.624], ["Sn", "8d", 0.212, 0, 0]], "relaxed_in": "r²SCAN", "starting_structure": "a calculated one from the Alexandria database"}, "ground_state": {"method": "r²SCAN", "program": "dft", "energy_above_hull_meV_per_atom": 38, "magnetic_order": "none"}, "notes_on_the_results": {"notes": ["By Löwdin's projections, Sn's valence shell holds 1.47 s and 3.34 p electrons, of which the p orbital along the axis of Vzz holds 1.01 electrons, and the two across it 1.17 each on average. These counts move charge from anions to cations, so they compare only between sites with like neighbours, and to about 0.03 electron. In our tests an imbalance of under 0.2 electron followed the gradient poorly. In a few test crystals an s electron was worth about +3.6 mm/s of shift, and a p electron −0.4."]}, "run_times": {"this_property": ["r²SCAN single point with electric field gradients, 2 runs (18 atoms): 10 s (256 k-points) and 22 s (504 k-points) on 16 vCPUs (AMD EPYC).", "r²SCAN single point (18 atoms, 256 k-points): 32 s on 16 vCPUs (Intel Xeon).", "Together these used 17 vCPU-minutes."]}}